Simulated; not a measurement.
{"formula": "Pd2Cu3Au", "space_group": "Cmmm", "property": "Mössbauer parameters", "of": {"nucleus": "197Au"}, "method": {"name": "r²SCAN", "program": "dft", "known_error": "Those of linear gold(I) were 11 to 38% too small, and those of square-planar gold(III) up to 1.9 mm/s off, most of all where the measured one is near zero."}, "notes": ["Spin–orbit coupling is left out, which can move the gradients at and beside Au. In our tests it moved some heavy elements' by next to nothing, and Bi's in Bi₂Se₃ by over half."], "structure": {"cell": {"a": 4.02, "b": 12.059, "c": 3.377}, "sites": [["Pd", "4i", 0, 0.333, 0], ["Cu", "2c", 0.5, 0, 0.5], ["Cu", "4j", 0, 0.1696, 0.5], ["Au", "2a", 0, 0, 0]], "relaxed_in": "r²SCAN", "starting_structure": "a calculated one from the Alexandria database"}, "values": {"sites": {"Au": {"isomer_shift_mm_per_s": null, "quadrupole_splitting_mm_per_s": 1.29, "Vzz_1e21_V_per_m2": 12.2, "asymmetry": 0.07, "Vzz_axis": "along c"}}}, "ground_state": {"method": "r²SCAN", "program": "dft", "energy_above_hull_meV_per_atom": 6, "magnetic_order": "none"}, "notes_on_the_results": {"notes": ["The parameters are for atoms at rest. Velocities are for the γ ray of 77.3 keV. The splitting has the sign of eQVzz, for the ground level's tabulated quadrupole moment Q of +547 mb (Stone, IAEA, INDC(NDS)-0833, 2021).", "At Au the isomer shift comes out as +1.91 mm/s.", "By Löwdin's projections in the DFT code, Au's d orbitals hold 9.75 electrons, and dxy + dx²−y² − (dxz + dyz)/2 − dz² is −0.01, with z along the axis of Vzz. These counts move charge from anions to cations, so they compare only between sites with like neighbours, and to about 0.03 electron. A positive imbalance makes Vzz more positive, but uneven p orbitals, which aren't counted, often outweigh it.", "The isomer shift is against a source in Pt, from the density at the nucleus by a straight line that is fitted to the measured shifts of 12 sites. It misses those by nearly a fifth of their range, so the shift isn't given as a value."]}, "run_times": {"this_property": ["r²SCAN single point with electric field gradients (6 atoms, 4,800 k-points): 37 s on 4 vCPUs (Intel Xeon).", "r²SCAN single point with electric field gradients on a coarser k-mesh as a check (6 atoms, 2,240 k-points): 58 s on 4 vCPUs (Intel Xeon).", "r²SCAN single point (6 atoms, 1,080 k-points): 33 s on 4 vCPUs (AMD EPYC).", "Together these used 8.5 vCPU-minutes."]}}